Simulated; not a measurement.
{"title": "The residual resistivity of ZrSi (CrB type) with vacancies on sites of Zr, 6.2 for each 100 of all its sites, which is 12% of its Zr sites", "composition, at.%": {"Zr": 46.7, "Si": 53.3}, "the perfect crystal": "ZrSi (CrB type), Cmcm (63)", "series": ["The residual resistivity of ZrSi (CrB type) with vacancies on sites of Zr", "The residual resistivity of ZrSi (CrB type) with defects, about 6 for each 100 of all the crystal's sites", "The residual resistivity of silicides with vacancies on sites of the other element, about 6 for each 100 of all the crystal's sites"], "method": "The Kubo–Greenwood formula, summed by our own script on the levels and velocities of plane-wave PAW DFT in VASP 6.6.1, in r²SCAN, PBEsol and LDA, all on structures that PBEsol relaxed at 400 eV on 2×2×2 k-points. Each method has one self-consistent run on each cell, on 8 other inequivalent k-points, at 400 eV, with a Gaussian smearing of 0.1 eV and the PBE PAW datasets Si and Zr_sv. The runs have no spin, and no moments were tried. A periodic cell conducts perfectly by itself, so each one's conductivity, as a mean over directions, was summed with an added scattering rate η of 0.1 to 0.5 eV (a Lorentzian's half width), and fitted to 1/(ρ + aη) + cη. The result is the cells' mean ρ, and the extrapolation is our own. The atoms are at rest, so it leaves out phonons, as well as grain boundaries, surfaces, spin–orbit coupling and localisation beyond the cell.", "structures found by": "Three supercells of different shapes each had 96 Zr and 96 Si sites. In each, 12 random Zr atoms were taken out. Each cell was shaken and relaxed on the learned potential PET-MAD, and PBEsol then relaxed its atoms and its cell. The disorder is frozen in, and wasn't annealed. We didn't calculate whether the crystal would hold so much, or would hold it in this form, so a real film may instead have other defects, clusters or a second phase.", "our tests": "We compared about 680 of our results with about 3 defects for each 100 sites, in PBEsol, with the dilute limit by another method and program, which they needn't match exactly. In hosts with ample carriers, about 530 defects with no spin gave a median of 0.99 times that limit, with four fifths between 0.78 and 1.22 times, and all between 0.3 and 2.5. Another 70 weak scatterers, whose limit is under 5 µΩ·cm, gave 0.8 to 2.3 times, and 34 that were run with spin 0.2 to 1.9. In semimetals and other hosts with few carriers, 46 gave 0.1 to 3.3 times. That leaves out the cases that we call unresolved and ten whose guests lay in another place, and no larger amount was compared. The functionals share these errors, so their spread is no bound on them.", "lab check": "This method narrowly passed its lab check on crystals. r²SCAN (or PBEsol, for three with moments) was off by a factor of 1.32 on average, where our limit for passing is 1.35, against the measured residual resistivities of 21 crystals with 2 to 26% of vacancies or solutes. It gave 0.6 to 1.3 times the measured value, but 3.5 times for one nitride whose perfect crystal is unstable. It put in the right order all ten pairs that differ only in amount, and whose measured values differ by over 20%. None had interstitials or exchanged atoms, and none was of NiAl, TiN, Ru, Mo, Rh or Ir.", "results": {"r²SCAN": {"the residual resistivity, in µΩ·cm": 189, "the same from each cell alone, µΩ·cm": [189, 189, 189], "the same from η of 0.2 to 0.6 eV, µΩ·cm": 193, "the same for the perfect crystal, which should give zero, µΩ·cm": 5.5, "states at the Fermi level, per eV and atom": 0.4, "the perfect crystal's states there": 0.25}, "PBEsol": {"the residual resistivity, in µΩ·cm": 186, "the same from each cell alone, µΩ·cm": [186, 182, 190], "the same from η of 0.2 to 0.6 eV, µΩ·cm": 190, "the same for the perfect crystal, which should give zero, µΩ·cm": 6.4, "states at the Fermi level, per eV and atom": 0.44, "the perfect crystal's states there": 0.26}, "LDA": {"the residual resistivity, in µΩ·cm": 186, "the same from each cell alone, µΩ·cm": [186, 183, 189], "the same from η of 0.2 to 0.6 eV, µΩ·cm": 190, "the same for the perfect crystal, which should give zero, µΩ·cm": 6.4, "states at the Fermi level, per eV and atom": 0.44, "the perfect crystal's states there": 0.26}}, "the methods' range, as % of their mean": 2, "the resistivity over the number of defects for each 100 of all the sites, µΩ·cm": {"r²SCAN": 30, "PBEsol": 30, "LDA": 30}, "each element's rough share of the states at the Fermi level within the atoms' spheres, in r²SCAN, %": {"Zr": 88, "Si": 12}, "the relaxed cells, in PBEsol": {"density, g/cm³": 5.23, "the perfect crystal's density, g/cm³": 5.74, "swelling over the perfect crystal with as many sites, % by volume (unsure by 0.5 points or more)": -0.9, "the largest principal strain of any cell against the perfect crystal, at equal volumes, % (unsure by up to 2 points)": 1.2, "rms move of the atoms from their sites, Å": 0.06, "shortest and typical distance from an atom of the first element to the nearest of the second, Å": {"Zr–Zr": [3.27, 3.35], "Zr–Si": [2.67, 2.7], "Si–Si": [2.35, 2.42]}}, "the first cell": {"vectors, Å": [[13.161, -4.921, -0.002], [0.004, 0.003, -14.812], [5.64, 14.764, -0.005]], "atoms, Å": [["Si", 1.88, 0.75, -10.16], ["Si", 7.43, 13.94, -8.26], ["Si", 1.87, 0.78, -6.48], ["Si", 7.44, 13.96, -4.69], ["Si", 1.89, 0.76, -2.78], ["Si", 7.52, 13.94, -0.94], ["Si", 1.87, 0.78, -13.9], ["Si", 7.52, 13.97, -12.04], ["Si", 3.83, 5.74, -10.23], ["Si", 3.74, 4.16, -8.37], ["Si", 3.76, 5.73, -6.5], ["Si", 3.77, 4.16, -4.62], ["Si", 3.77, 5.74, -2.75], ["Si", 3.75, 4.17, -0.89], ["Si", 3.83, 5.74, -13.84], ["Si", 3.78, 4.17, -12.03], ["Si", 5.55, 10.64, -10.16], ["Si", 5.55, 9.03, -8.39], ["Si", 5.56, 10.61, -6.55], ["Si", 5.65, 9.1, -4.64], ["Si", 5.77, 10.63, -2.69], ["Si", 5.67, 9.06, -0.89], ["Si", 5.77, 10.58, -13.91], ["Si", 5.55, 9.06, -12.0], ["Si", 5.63, 0.75, -10.17], ["Si", 5.73, -0.8, -8.28], ["Si", 5.66, 0.78, -6.49], ["Si", 5.73, -0.8, -4.7], ["Si", 5.63, 0.75, -2.79], ["Si", 5.63, -0.81, -0.93], ["Si", 5.64, 0.78, -13.9], ["Si", 5.63, -0.78, -12.04], ["Si", 7.52, 5.7, -10.25], ["Si", 7.52, 4.17, -8.36], ["Si", 7.52, 5.71, -6.49], ["Si", 7.51, 4.14, -4.63], ["Si", 7.52, 5.71, -2.76], ["Si", 7.52, 4.13, -0.9], ["Si", 7.53, 5.7, -13.85], ["Si", 7.51, 4.14, -12.04], ["Si", 9.42, 10.6, -10.22], ["Si", 9.39, 9.04, -8.35], ["Si", 9.4, 10.63, -6.5], ["Si", 9.41, 9.08, -4.63], ["Si", 9.3, 10.62, -2.71], ["Si", 9.3, 9.02, -0.88], ["Si", 9.29, 10.64, -13.94], ["Si", 9.3, 9.06, -12.11], ["Si", 9.47, 0.78, -10.22], ["Si", 9.29, -0.74, -8.26], ["Si", 9.48, 0.82, -6.42], ["Si", 9.31, -0.81, -4.7], ["Si", 9.51, 0.78, -2.88], ["Si", 9.4, -0.73, -0.94], ["Si", 9.48, 0.81, -13.83], ["Si", 9.42, -0.78, -12.04], ["Si", 11.2, 5.71, -10.26], ["Si", 11.27, 4.16, -8.33], ["Si", 11.37, 5.72, -6.4], ["Si", 11.29, 4.08, -4.63], ["Si", 11.35, 5.72, -2.85], ["Si", 11.28, 4.17, -0.92], ["Si", 11.2, 5.74, -13.8], ["Si", 11.29, 4.09, -12.03], ["Si", 13.16, 10.62, -10.17], ["Si", 13.16, 9.01, -8.33], ["Si", 13.15, 10.66, -6.48], ["Si", 13.15, 9.0, -4.64], ["Si", 13.16, 10.64, -2.8], ["Si", 13.18, 9.04, -0.95], ["Si", 13.18, 10.61, -13.89], ["Si", 13.17, 9.04, -12.03], ["Si", 13.09, 0.83, -10.25], ["Si", 13.18, -0.72, -8.34], ["Si", 13.1, 0.82, -6.43], ["Si", 13.16, -0.77, -4.63], ["Si", 13.09, 0.81, -2.83], ["Si", 13.18, -0.72, -0.93], ["Si", 13.08, 0.82, -13.82], ["Si", 13.13, -0.77, -12.03], ["Si", 15.14, 5.69, -10.16], ["Si", 15.17, 4.13, -8.38], ["Si", 15.07, 5.7, -6.52], ["Si", 15.02, 4.16, -4.65], ["Si", 14.98, 5.7, -2.82], ["Si", 15.12, 4.14, -0.89], ["Si", 15.05, 5.66, -13.88], ["Si", 15.2, 4.14, -12.01], ["Si", 11.26, -4.14, -10.15], ["Si", 16.99, 9.03, -8.27], ["Si", 11.3, -4.12, -6.48], ["Si", 17.01, 9.02, -4.72], ["Si", 11.27, -4.17, -2.8], ["Si", 16.92, 9.03, -0.93], ["Si", 11.29, -4.15, -13.89], ["Si", 16.92, 9.04, -12.03], ["Zr", 1.88, 3.49, -10.21], ["Zr", 7.54, 11.23, -8.37], ["Zr", 1.89, 3.52, -6.48], ["Zr", 7.51, 11.25, -4.67], ["Zr", 1.89, 3.51, -2.78], ["Zr", 1.88, 3.52, -13.86], ["Zr", 7.53, 11.26, -12.01], ["Zr", 3.75, 1.41, -8.32], ["Zr", 3.78, 8.43, -6.46], ["Zr", 3.75, 1.41, -4.64], ["Zr", 3.77, 8.46, -2.79], ["Zr", 3.75, 1.43, -0.93], ["Zr", 3.75, 1.41, -12.04], ["Zr", 5.65, 13.35, -10.19], ["Zr", 5.65, 6.32, -8.33], ["Zr", 5.64, 6.35, -4.63], ["Zr", 5.63, 13.35, -2.79], ["Zr", 5.67, 6.34, -0.91], ["Zr", 5.63, 13.33, -13.89], ["Zr", 5.64, 3.5, -10.19], ["Zr", 11.27, 11.23, -8.35], ["Zr", 5.63, 3.52, -6.5], ["Zr", 11.26, 11.24, -4.62], ["Zr", 5.63, 3.51, -2.76], ["Zr", 11.29, 11.23, -0.92], ["Zr", 5.63, 3.51, -13.87], ["Zr", 11.28, 11.26, -12.06], ["Zr", 7.49, 8.47, -10.18], ["Zr", 7.52, 1.43, -8.34], ["Zr", 7.51, 8.43, -6.49], ["Zr", 7.5, 1.42, -4.63], ["Zr", 7.52, 8.42, -2.81], ["Zr", 7.53, 1.4, -0.94], ["Zr", 7.49, 1.41, -12.03], ["Zr", 9.4, 13.35, -10.17], ["Zr", 9.41, 6.31, -8.33], ["Zr", 9.41, 13.34, -6.49], ["Zr", 9.38, 6.35, -4.63], ["Zr", 3.77, -1.41, -2.81], ["Zr", 9.4, 6.31, -0.92], ["Zr", 9.4, 13.35, -13.89], ["Zr", 9.39, 3.52, -10.2], ["Zr", 9.4, -3.48, -8.32], ["Zr", 9.39, 3.53, -6.49], ["Zr", 15.04, 11.24, -4.64], ["Zr", 9.38, 3.51, -2.77], ["Zr", 9.4, -3.48, -0.92], ["Zr", 9.4, 3.53, -13.87], ["Zr", 15.04, 11.25, -12.03], ["Zr", 11.26, 8.43, -10.22], ["Zr", 11.28, 1.42, -8.33], ["Zr", 11.27, 8.43, -6.5], ["Zr", 11.26, 8.46, -2.77], ["Zr", 11.28, 1.44, -0.92], ["Zr", 11.31, 8.45, -13.9], ["Zr", 7.52, -1.41, -10.2], ["Zr", 13.13, 6.29, -8.36], ["Zr", 7.53, -1.4, -2.78], ["Zr", 13.15, 6.31, -0.92], ["Zr", 7.53, -1.42, -13.88], ["Zr", 13.2, 6.32, -12.02], ["Zr", 13.19, 3.55, -10.16], ["Zr", 13.16, -3.48, -8.32], ["Zr", 13.19, 3.54, -6.5], ["Zr", 13.17, -3.5, -4.63], ["Zr", 13.18, 3.53, -2.77], ["Zr", 13.16, -3.48, -0.94], ["Zr", 13.16, 3.54, -13.89], ["Zr", 13.17, -3.52, -12.02], ["Zr", 15.06, 8.42, -10.17], ["Zr", 15.04, 1.41, -8.36], ["Zr", 15.01, 8.42, -6.48], ["Zr", 15.08, 1.43, -4.63], ["Zr", 15.06, 8.43, -2.79], ["Zr", 15.04, 1.41, -0.9], ["Zr", 15.04, 8.41, -13.89], ["Zr", 15.04, 1.41, -12.04], ["Zr", 11.27, -1.39, -10.15], ["Zr", 11.3, -1.39, -6.49], ["Zr", 16.95, 6.32, -4.6], ["Zr", 11.28, -1.41, -2.78], ["Zr", 16.93, 6.31, -0.91], ["Zr", 11.28, -1.41, -13.9], ["Zr", 16.94, 6.32, -12.1]]}, "run_times": ["relaxations with the learned potential PET-MAD, and not DFT, 4 runs (180 to 192 atoms): 17 to 19 s each on 4 vCPUs (Intel Xeon).", "PBEsol relaxation, in VASP, 4 runs (180 to 192 atoms): 2,122 to 3,630 s each on 32 vCPUs (AMD EPYC, Intel Xeon).", "r²SCAN single point with optical matrix elements, in VASP, 6 runs (180 to 192 atoms): 1,855 to 4,556 s each on 32 vCPUs (AMD EPYC, Intel Xeon).", "PBEsol single point with optical matrix elements, in VASP, 6 runs (180 to 192 atoms): 1,626 to 2,572 s each on 32 vCPUs (AMD EPYC, Intel Xeon).", "LDA single point with optical matrix elements, in VASP, 6 runs (180 to 192 atoms): 1,354 to 2,531 s each on 32 vCPUs (AMD EPYC, Intel Xeon)."]}